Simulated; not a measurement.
{"formula": "CoCu3Ga6", "space_group": "P3m1", "property": "Bader charges", "method": {"name": "r²SCAN, with Bader's analysis of the density", "program": "our DFT code", "known_error": "In our tests on over 100 crystals, our DFT code's and VASP's mean charges of an element differed by 0.01 e in the median, and by about 0.3 e at most, in perchlorates, where our DFT code's match a calculation with all the electrons."}, "notes": ["Sites are numbered by element in the order of the structure's list, and are given only where an element's atoms differ by 0.05 e or more.", "A Bader charge is not an oxidation state: in a salt it's usually smaller, and in an alloy it also counts how the atoms share the space.", "Our own script averages the atoms' charges, and gives any maximum of the density on a bond between two like atoms of a non-metal or metalloid to those atoms.", "Electrons between the atoms, as in an electride, count as an atom's unless the density has a maximum there.", "The remaining notes are on the crystal's structure and ground state.", "r²SCAN puts the magnetic metals Cr, Fe and Co too low in energy beside many of their compounds, so one that has been made can seem unstable, most of all where that element is among its competing phases."], "structure": {"cell": {"a": 4.106, "c": 9.827}, "sites": [["Co", "1a", 0, 0, 0], ["Cu", "1a", 0, 0, 0.4945], ["Cu", "1b", "1/3", "2/3", 0.1391], ["Cu", "1b", "1/3", "2/3", 0.6386], ["Ga", "1a", 0, 0, 0.243], ["Ga", "1a", 0, 0, 0.7567], ["Ga", "1b", "1/3", "2/3", 0.3836], ["Ga", "1b", "1/3", "2/3", 0.89], ["Ga", "1c", "2/3", "1/3", 0.0379], ["Ga", "1c", "2/3", "1/3", 0.5692]], "relaxed_in": "r²SCAN", "starting_structure": "a calculated one, made by putting other elements into a structure from the Materials Project or the Crystallography Open Database and relaxing it with the learned potential PET-OMat"}, "values": {"mean_charges_e": {"Co": -0.5, "Cu": -0.27, "Ga": 0.22}, "charges_of_unlike_sites_e": {"Cu1": -0.29, "Cu2": -0.19, "Cu3": -0.33, "Ga1": 0.21, "Ga2": 0.22, "Ga3": 0.15, "Ga4": 0.25, "Ga5": 0.29, "Ga6": 0.18}, "mean_basin_volumes_Å3": {"Co": 12.9, "Cu": 13.2, "Ga": 15.2}}, "ground_state": {"method": "r²SCAN", "program": "our DFT code", "energy_above_hull_meV_per_atom": 19, "magnetic_order": "none"}, "run_times": {"this_property": ["Our DFT code, r²SCAN single point with Bader charges (10 atoms, 576 k-points): 62 s on 4 vCPUs (AMD EPYC)."]}}